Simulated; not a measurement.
{"property": "hyperfine couplings of a paramagnetic defect, as ESR and ENDOR would see them", "host": "4H-SiC", "formula": "SiC", "defect": "Ca on a site of Si", "symbol": "Ca_Si", "charge": -1, "spin_S": "1/2", "lies_on": "the quasi-cubic site of Si", "method": "Every coupling is calculated by DFT, and not measured, in the plane-wave PAW program VASP 6.6.1 (a patched build), with the tensors as in Szász, Hornos, Marsman and Gali (Phys. Rev. B 88, 075202). Each is under its method's name: the screened hybrid HSE06; DD-PBE0, an unscreened hybrid with a share of 1/ε∞ = 0.151 of exact exchange (with ε∞ from r²SCAN in our DFT code); the meta-GGA r²SCAN; or the GGA PBEsol. With less exact exchange a trapped carrier tends to spread further. The cell has 160 sites, on r²SCAN's lattice from our DFT code, with the Γ point alone, a cutoff of 400 eV and the PAW files C, Ca_sv_GW and Si_GW. The starting structure and the spin came from an earlier search over sites, shapes and spins, in r²SCAN and HSE06 in our DFT code. HSE06 relaxed it at that spin, aiming at forces under 0.05 eV/Å. Each method was then made self-consistent at that one structure and spin, from HSE06's orbitals. To show the one k-point's error, which is probably smaller in the hybrids, PBEsol was also run on a 2×2×2 Monkhorst–Pack mesh. The contact term includes VASP's perturbative term for the core's polarisation at C, which VASP finds with a GGA's potential in every method. It leaves out the frozen core's polarisation at Ca and Si. The calculation is scalar-relativistic, with no spin–orbit coupling, and so has no g shift and no orbital term. It has no vibrations either. Nuclear spins, moments and abundances are from EasySpin's table, after Stone (IAEA INDC(NDS)-0658 and 0650).", "lab_check": "For nuclei other than transition-metal guests' own, the method passed its check against 73 measured couplings of 45 centres: HSE06's median error in a coupling's size was 7%, with 65 within 30%. DD-PBE0's was 7%, r²SCAN's 10% and PBEsol's 19%. HSE06's median error in 16 measured quadrupole couplings' sizes was 8%, and 58 of 71 centres had the point group of their source's model. Signs weren't checked, and many of the measured values were read from abstracts or from others' tables. Another 8 measured centres have no finished calculation.", "known_error": "In tests in HSE06 on a few centres, the largest coupling of the atom with the most spin changed by up to 7% in a cell twice as large (5 centres, in SiC, AlN, Si₃N₄ and HfO₂), by up to 3% with a higher cutoff and finer grids (9 centres), and by under 1% when relaxed further (10). In the first two of those tests, weaker couplings changed by up to 11% and 6%. All of those were at the Γ point. For five more centres in smaller cells of InGaZnO₄, In₂O₃ and ZnO, three of them at a mean-value point, the higher cutoff and finer grids changed none by over 4%. In narrower gaps the spin reaches further, and the errors are larger: for Se⁺ in Si, in PBEsol, 512 sites on a mesh changed the nearest Si's coupling by about 20%, and a weaker one by over a factor of two. Each PAW file was tested on a few small radicals or free ions, against all-electron X2C in PySCF in the same functional, with the coupling's operator by our own code. Each isotope below has VASP's error in a for the worst test with s-like spin, and for the worst with pure p or d spin, whose a comes from polarisation alone, where there was such a test. Those errors are percentages of the all-electron HSE06 value, and a positive one lies on the side away from zero. With p or d spin, much of r²SCAN's and PBEsol's difference from HSE06 in a is this error in the core's treatment, so b and the atoms' spins compare the functionals more fairly. The field gradients weren't tested in that way. Quadrupole couplings of B, Zn, Ga, Ge and In may be somewhat off. Searching 47 defects again, with three times the random moves, found a state that was over 0.1 eV lower at 5 of their 154 stable charges (3%), all in oxides.", "definitions": "Couplings are for H = S·A·I, with the state's whole spin S, and include the sign of the isotope's magnetic moment. The isotropic part a is the contact term. The axial part b is half of the dipolar principal value of largest size, so an axial tensor has a + 2b along its axis and a − b across it. At g = 2, 28.0 MHz splits a line by 1 mT. Vzz is the electric field gradient's principal value of largest size, and η is |Vxx − Vyy|/|Vzz|. In the methods other than HSE06, b and Vzz are from the principal values whose axes lie nearest to HSE06's. An atom's spin is the net spin, in electrons, of all the space that is nearer to it than to any other atom, so a vacancy's is shared among its neighbours. The parts by angular momentum are those within its PAW sphere, which misses much of a diffuse orbital and can take in some of a neighbour's. Places are in Å from the defect's middle. They and the axes are in the Cartesian frame of the primitive cell below. A small v is a vacancy.", "structure_in_HSE06": {"in_words": "One Ca lies on a 4-fold site of Si, with 5 C at 2.23 to 2.95 Å.", "atoms_as_element_x_y_z_spin": ["Ca 0.00 0.00 0.00 0.07", "C -1.82 1.15 -0.60 0.04", "C 0.01 -2.14 -0.64 0.62", "C 1.83 1.15 -0.60 0.04", "C 0.00 0.09 2.28 0.00"]}, "spin_on_all_atoms_by_element": {"HSE06": {"C": 0.91, "Ca": 0.07, "Si": 0.03}, "DD-PBE0": {"C": 0.9, "Ca": 0.07, "Si": 0.04}, "r²SCAN": {"C": 0.91, "Ca": 0.07, "Si": 0.02}, "PBEsol": {"C": 0.87, "Ca": 0.07, "Si": 0.06}, "PBEsol on the mesh": {"C": 0.87, "Ca": 0.07, "Si": 0.06}}, "isotopes": {"⁴³Ca": {"I": "7/2", "γ/2π_MHz/T": -2.869, "Q_barn": -0.0408, "natural_abundance_percent": 0.135, "tests_on_radicals": {"with s-like spin": {"all_electron_a_in_HSE06_MHz": -299, "VASP's_error_percent": {"HSE06": 2, "r²SCAN": 3, "PBEsol": 3}}, "VASP's_error_in_b_in_HSE06_percent": -3}}, "¹³C": {"I": "1/2", "γ/2π_MHz/T": 10.708, "natural_abundance_percent": 1.07, "tests_on_radicals": {"with s-like spin": {"all_electron_a_in_HSE06_MHz": 288, "VASP's_error_percent": {"HSE06": 1, "r²SCAN": 9, "PBEsol": 5}}, "with pure p spin": {"all_electron_a_in_HSE06_MHz": 83.2, "VASP's_error_percent": {"HSE06": 5, "r²SCAN": 40, "PBEsol": 19}}, "VASP's_error_in_b_in_HSE06_percent": 3}}, "²⁹Si": {"I": "1/2", "γ/2π_MHz/T": -8.465, "natural_abundance_percent": 4.6832, "tests_on_radicals": {"with s-like spin": {"all_electron_a_in_HSE06_MHz": -416, "VASP's_error_percent": {"HSE06": 1, "r²SCAN": -5, "PBEsol": 2}}, "with pure p spin": {"all_electron_a_in_HSE06_MHz": -145, "VASP's_error_percent": {"HSE06": 3, "r²SCAN": -15, "PBEsol": 8}}, "VASP's_error_in_b_in_HSE06_percent": -1}}}, "about_the_shells": "No symmetry was imposed on the runs. The approximate point group has those of the crystal's operations that keep the nearby atoms within 0.07 Å (0.2 Å in a flexible network, if its bonds match), and the main spins and their couplings within 15%, in HSE06 or on a mesh if one was run. Spins and tensors are averaged over it, since the supercell and its k-point often have less symmetry than the defect. Where they split like nuclei by more than that, the group found is too low. A shell is the nuclei of one element that lie about as far from the defect's middle and whose principal values match within about 5% of the largest, by symmetry or by chance. Its values are their mean, and its place, neighbours and axis are those of one of them. Only the defect's own atoms, those with the most spin and the most strongly coupled are given, and none that lies nearly as close to the defect's image in the next cell. The values are for one frozen structure, whose spin can be gathered on fewer atoms than ESR finds. A real centre that hops or tunnels between like distortions shows their average, and one on another of the host's sites may differ.", "approximate_point_group": "Cs", "shells": [{"nucleus": "⁴³Ca", "count": 1, "role": "the defect's own", "place_Å": "0.00 0.00 0.00", "from_the_nearest_atom_with_the_most_spin_Å": 2.23, "neighbours": "5 C at 2.23 to 2.95 Å", "spin_on_each_atom": {"HSE06": 0.067, "DD-PBE0": 0.067, "r²SCAN": 0.069, "PBEsol": 0.069, "PBEsol on the mesh": 0.068}, "spin_in_its_sphere_in_HSE06": {"s": 0.002, "p": 0.015, "d": 0.049}, "isotropic_a_MHz": {"PBEsol": 0.72, "PBEsol on the mesh": -3.65}, "axial_b_MHz": {"HSE06": -8.92, "DD-PBE0": -8.71, "r²SCAN": -8.67, "PBEsol": -8.05, "PBEsol on the mesh": -7.04}, "principal_values_in_HSE06_MHz": [-28.0, -1.67, -0.92], "axis_of_b_in_HSE06": "0.00 0.98 0.20", "quadrupole_coupling_eQVzz/h_MHz": {"HSE06": -3.11, "DD-PBE0": -2.93, "r²SCAN": -2.82, "PBEsol": -2.5, "PBEsol on the mesh": -2.01}, "η_in_HSE06": 0.22}, {"nucleus": "¹³C", "count": 1, "role": "the one with the most spin in HSE06", "place_Å": "0.01 -2.14 -0.64", "neighbours": "3 Si at 1.84 to 1.86 Å and 1 Ca at 2.23 Å", "spin_on_each_atom": {"HSE06": 0.618, "DD-PBE0": 0.565, "r²SCAN": 0.586, "PBEsol": 0.448, "PBEsol on the mesh": 0.439}, "spin_in_its_sphere_in_HSE06": {"s": 0.021, "p": 0.331}, "isotropic_a_MHz": {"HSE06": 67.8, "DD-PBE0": 57.3, "r²SCAN": 106, "PBEsol": 42.1, "PBEsol on the mesh": 40.5}, "core's_part_of_a_in_HSE06_MHz": -67.9, "axial_b_MHz": {"HSE06": 58.5, "DD-PBE0": 54.0, "r²SCAN": 57.6, "PBEsol": 42.3, "PBEsol on the mesh": 41.2}, "principal_values_in_HSE06_MHz": [185, 9.29, 9.22], "axis_of_b_in_HSE06": "0.00 0.95 0.30"}, {"nucleus": "²⁹Si", "count": 3, "place_Å": "0.00 -1.75 -2.47", "from_the_nearest_atom_with_the_most_spin_Å": 1.86, "neighbours": "4 C at 1.86 to 1.90 Å", "spin_on_each_atom": {"HSE06": 0.002, "DD-PBE0": 0.004, "r²SCAN": 0.0, "PBEsol": 0.007, "PBEsol on the mesh": 0.007}, "spin_in_its_sphere_in_HSE06": {"s": -0.003, "p": -0.009, "d": 0.01}, "isotropic_a_MHz": {"HSE06": 28.3, "DD-PBE0": 24.2, "r²SCAN": 25.7, "PBEsol": 16.2, "PBEsol on the mesh": 16.1}, "axial_b_MHz": {"HSE06": 0.44, "DD-PBE0": 0.38, "r²SCAN": 0.52, "PBEsol": 0.34, "PBEsol on the mesh": 0.33}, "principal_values_in_HSE06_MHz": [29.1, 28.2, 27.5], "axis_of_b_in_HSE06": "0.00 0.60 0.80"}, {"nucleus": "¹³C", "count": 2, "place_Å": "1.56 -4.38 -0.50", "from_the_nearest_atom_with_the_most_spin_Å": 2.73, "neighbours": "4 Si at 1.87 to 1.90 Å", "spin_on_each_atom": {"HSE06": 0.055, "DD-PBE0": 0.055, "r²SCAN": 0.055, "PBEsol": 0.055, "PBEsol on the mesh": 0.052}, "spin_in_its_sphere_in_HSE06": {"s": 0.004, "p": 0.033}, "isotropic_a_MHz": {"HSE06": 16.5, "DD-PBE0": 13.8, "r²SCAN": 18.5, "PBEsol": 9.79, "PBEsol on the mesh": 11.7}, "core's_part_of_a_in_HSE06_MHz": -6.61, "axial_b_MHz": {"HSE06": 6.35, "DD-PBE0": 6.4, "r²SCAN": 6.44, "PBEsol": 6.12, "PBEsol on the mesh": 5.73}, "principal_values_in_HSE06_MHz": [29.2, 10.2, 10.0], "axis_of_b_in_HSE06": "-0.40 0.91 0.00"}, {"nucleus": "¹³C", "count": 2, "place_Å": "-1.82 1.15 -0.60", "from_the_nearest_atom_with_the_most_spin_Å": 3.76, "neighbours": "3 Si at 1.80 to 1.81 Å and 1 Ca at 2.23 Å", "spin_on_each_atom": {"HSE06": 0.036, "DD-PBE0": 0.049, "r²SCAN": 0.047, "PBEsol": 0.075, "PBEsol on the mesh": 0.077}, "spin_in_its_sphere_in_HSE06": {"s": 0.001, "p": 0.02}, "isotropic_a_MHz": {"HSE06": 3.06, "DD-PBE0": 3.28, "r²SCAN": 5.44, "PBEsol": 4.14, "PBEsol on the mesh": 4.41}, "core's_part_of_a_in_HSE06_MHz": -4.23, "axial_b_MHz": {"HSE06": 3.82, "DD-PBE0": 5.08, "r²SCAN": 4.9, "PBEsol": 7.26, "PBEsol on the mesh": 7.32}, "principal_values_in_HSE06_MHz": [10.7, -0.9, -0.6], "axis_of_b_in_HSE06": "0.79 -0.54 0.28"}, {"nucleus": "²⁹Si", "count": 2, "caution": "Some of these results are doubtful; see the notes after them.", "place_Å": "3.09 -5.24 0.14", "from_the_nearest_atom_with_the_most_spin_Å": 4.44, "neighbours": "4 C at 1.85 to 1.89 Å", "spin_on_each_atom": {"HSE06": 0.01, "DD-PBE0": 0.01, "r²SCAN": 0.01, "PBEsol": 0.01, "PBEsol on the mesh": 0.01}, "spin_in_its_sphere_in_HSE06": {"p": 0.006, "d": 0.002}, "isotropic_a_MHz": {"HSE06": -2.92, "DD-PBE0": -1.52, "r²SCAN": -3.43, "PBEsol": -0.85, "PBEsol on the mesh": -4.25}, "axial_b_MHz": {"HSE06": -2.52, "DD-PBE0": -2.53, "r²SCAN": -2.51, "PBEsol": -2.44, "PBEsol on the mesh": -2.26}, "principal_values_in_HSE06_MHz": [-7.97, -0.49, -0.32], "axis_of_b_in_HSE06": "0.80 -0.53 0.29", "notes_on_the_results": {"caution": ["Between the one k-point and the mesh, PBEsol differs by over a third in this shell's largest hyperfine coupling, so every method is rough there."]}}, {"nucleus": "²⁹Si", "count": 1, "caution": "Some of these results are doubtful; see the notes after them.", "place_Å": "0.01 -5.25 0.13", "from_the_nearest_atom_with_the_most_spin_Å": 3.21, "neighbours": "4 C at 1.87 to 1.89 Å", "spin_on_each_atom": {"HSE06": 0.0, "DD-PBE0": 0.001, "r²SCAN": 0.0, "PBEsol": 0.001, "PBEsol on the mesh": 0.001}, "spin_in_its_sphere_in_HSE06": {"s": 0.001}, "isotropic_a_MHz": {"HSE06": -5.46, "DD-PBE0": -5.25, "r²SCAN": -5.02, "PBEsol": -5.48, "PBEsol on the mesh": -2.04}, "axial_b_MHz": {"HSE06": -0.73, "DD-PBE0": -0.65, "r²SCAN": -0.74, "PBEsol": -0.48, "PBEsol on the mesh": -0.53}, "principal_values_in_HSE06_MHz": [-6.92, -4.93, -4.52], "axis_of_b_in_HSE06": "0.00 0.94 -0.33", "notes_on_the_results": {"caution": ["Between the one k-point and the mesh, PBEsol differs by over a third in this shell's largest hyperfine coupling, so every method is rough there."]}}, {"nucleus": "¹³C", "count": 2, "place_Å": "-1.56 -2.60 -3.05", "from_the_nearest_atom_with_the_most_spin_Å": 2.91, "neighbours": "4 Si at 1.87 to 1.89 Å", "spin_on_each_atom": {"HSE06": 0.011, "DD-PBE0": 0.011, "r²SCAN": 0.011, "PBEsol": 0.012, "PBEsol on the mesh": 0.011}, "spin_in_its_sphere_in_HSE06": {"s": 0.001, "p": 0.006}, "isotropic_a_MHz": {"HSE06": 3.51, "DD-PBE0": 3.26, "r²SCAN": 4.17, "PBEsol": 2.78, "PBEsol on the mesh": 2.86}, "core's_part_of_a_in_HSE06_MHz": -1.31, "axial_b_MHz": {"HSE06": 1.7, "DD-PBE0": 1.68, "r²SCAN": 1.74, "PBEsol": 1.56, "PBEsol on the mesh": 1.5}, "principal_values_in_HSE06_MHz": [6.91, 1.94, 1.68], "axis_of_b_in_HSE06": "0.71 0.22 0.66"}], "agreement_between_methods": {"about": "Each is against HSE06. The overlap is 1 − Σ|s − s′|/Σ(|s| + |s′|) over all atoms, and is 1 where their spins are the same. The counts and the mean are over the shells above that have a principal value of 5 MHz or more in HSE06, and the mean is of the changes' sizes, in the principal value whose axis lies nearest to that of HSE06's largest.", "DD-PBE0": {"overlap_of_the_atoms'_spins": 0.95, "shells_with_the_same_sign_of_a": "8 of 8", "same_strongest_shell": true, "mean_change_in_the_largest_principal_value_percent": 14}, "r²SCAN": {"overlap_of_the_atoms'_spins": 0.96, "shells_with_the_same_sign_of_a": "8 of 8", "same_strongest_shell": true, "mean_change_in_the_largest_principal_value_percent": 13}, "PBEsol": {"overlap_of_the_atoms'_spins": 0.83, "shells_with_the_same_sign_of_a": "7 of 8", "same_strongest_shell": true, "mean_change_in_the_largest_principal_value_percent": 33}}, "host_crystal": {"space_group": "P6_3mc", "primitive_cell_Å": ["3.0779 0.0000 0.0000", "-1.5390 2.6655 0.0000", "0.0000 0.0000 10.0772"], "supercell_matrix": [[0, 4, 0], [2, -1, -1], [-5, -2, 0]], "nearest_image_Å": 12.3}, "run_times": ["a rough start in PBEsol or PBEsol+U, an HSE06 relaxation, and the couplings in HSE06 and then in the three other methods, and in PBEsol on a mesh, in VASP (160 atoms): 1,912 s on 16 vCPUs (Intel Xeon)."]}